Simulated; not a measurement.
{"formula": "La6CoI10", "space_group": "P-1", "property": "relaxed structure and formation energy", "method": {"name": "r²SCAN+rVV10", "program": "dft"}, "notes": ["A learned potential took the relaxation's first steps, and DFT finished it. No distortion of lower symmetry was looked for, except any that an order of spins or orbitals brings, so the crystal may be unstable against one.", "The hull is built from a list of measured and predicted phases of these elements, in the same method. Most of those were relaxed by a learned potential and then loosely by DFT, which in a few left the potential's cell as it was.", "In our tests the cohesive energies of 22 transition metals missed by 0.4 eV per atom on average, and a compound carries its elements' errors in proportion.", "A label such as La1 counts that element's sites, in the structure's order.", "Our list of phases has no other structure of this formula, so none was compared.", "Without a U, the gap in r²SCAN+rVV10 of a compound with moments on an open d shell can be several times too narrow.", "r²SCAN+rVV10 can choose the wrong magnetic order, or give one to a crystal that really has none.", "r²SCAN puts the magnetic metals Cr, Fe and Co too low in energy beside many of their compounds, so this crystal's energy above the hull may be too high."], "values": {"formation_energy_eV_per_atom": -1.467, "energy_above_hull_meV_per_atom": 15, "cohesive_energy_eV_per_atom": 4.11, "band_gap_eV": 0.43, "gap_is_direct": false, "least_direct_gap_eV": 0.46, "density_g_per_cm3": 5.15, "volume_Å3_per_atom": 41.02, "magnetic_order": "antiferromagnetic", "kind_of_order_is_decided_in_this_method": true, "net_moment_μB_per_formula_unit": 0.0, "dimensions_of_bonding": 3, "is_polar": false, "nearest_neighbours_Å": {"La–Co": 2.64, "La–I": 3.16}, "neighbours": {"La1 and La3": "1 Co at 2.91 Å, 5 I at 3.16 to 3.40 Å and 3 La at 3.89 to 4.01 Å", "La2": "1 Co at 2.64 Å, 5 I at 3.26 to 3.43 Å and 4 La (1 at 3.89, 2 at 3.93 and 1 at 3.97 Å)", "Co": "6 La (2 at 2.64 and 4 at 2.91 Å) [octahedron, uneven bonds]", "I1, I2 and I3": "3 La at 3.20 to 3.43 Å", "I4": "2 La at 3.16 and 3.17 Å (79° apart)", "I5": "4 La at 3.32 to 3.36 Å"}, "lowest_mixture_of_other_formulas": [{"formula": "LaI2", "space_group": "P6_3/mmc", "share_of_atoms": 0.706, "formation_energy_eV_per_atom": -1.654, "structure_is_by_analogy": true}, {"formula": "La3CoI3", "space_group": "P2_1/m", "share_of_atoms": 0.275, "formation_energy_eV_per_atom": -1.146, "structure_is_from": "Alexandria"}, {"formula": "Co", "share_of_atoms": 0.02}], "energy_above_that_mixture_meV_per_atom": 15}, "structure": {"cell": {"a": 8.004, "b": 9.81, "c": 10.037, "alpha": 108.48, "beta": 106.33, "gamma": 97.1}, "sites": [["La", "2i", 0.0238, 0.9055, 0.7014], ["La", "2i", 0.1107, 0.7672, 0.0366], ["La", "2i", 0.3649, 0.1797, 0.1363], ["Co", "1a", 0, 0, 0], ["I", "2i", 0.0882, 0.812, 0.3684], ["I", "2i", 0.1996, 0.6315, 0.727], ["I", "2i", 0.2715, 0.4717, 0.0863], ["I", "2i", 0.3781, 0.2782, 0.4721], ["I", "2i", 0.449, 0.0929, 0.8139]], "relaxed_in": "r²SCAN+rVV10", "before_relaxation": {"source": "a guess, made by putting other elements into another crystal's structure, and relaxing or resizing it with learned potentials", "space_group": "P-1", "cell": {"a": 8.168, "b": 9.988, "c": 10.232, "alpha": 107.22, "beta": 105.34, "gamma": 96.42}, "sites": [["La", "2i", 0.0335, 0.9105, 0.7085], ["La", "2i", 0.112, 0.7775, 0.0418], ["La", "2i", 0.3535, 0.1758, 0.1291], ["Co", "1a", 0, 0, 0], ["I", "2i", 0.0855, 0.8163, 0.368], ["I", "2i", 0.2177, 0.6472, 0.7451], ["I", "2i", 0.2514, 0.4621, 0.0805], ["I", "2i", 0.3521, 0.2725, 0.4529], ["I", "2i", 0.4536, 0.0919, 0.8166]]}}, "notes_on_the_results": {"notes": ["Through its 5 I, La1 shares edges with 2 La, and corners with 6 La (La–I–La 74 to 170°). Through its 5 I, La2 shares edges with 2 La, and corners with 7 La (La–I–La 73 to 171°). Through its 5 I, La3 shares edges with 3 La, and corners with 5 La (La–I–La 73 to 171°). That count leaves out Co.", "The formation energy is relative to double hcp La, ferromagnetic fcc Co (lower in r²SCAN+rVV10 than its usual form) and solid I₂.", "The LaI₂ in the mixture lies 9 meV per atom below a measured form, which is in space group I4/mmm (COD 1529708).", "Its gap is called direct or indirect in the zone of the magnetic cell, which is twice as large as the crystal's primitive cell and folds its bands. The calculation leaves out spin–orbit coupling, which may narrow or close its gap. In our tests on 207 iodides, it took 0.2 eV off the gap in the median, and up to 0.5.", "Its bands and formation energy have no values with spin–orbit coupling, since the further runs for that didn't find the crystal's magnetic state again. In r²SCAN+rVV10 their gaps are 0.42 eV with it and 0.43 eV without it, on their own k-mesh."], "on_the_method": {"known_error": "On compounds with a large volume per atom in our tests, it missed measured formation enthalpies by 0.06 eV per atom and volumes by 1.7% on average. Its competing phases and elements may have used any of our builds. Put on one zero, their energies agreed within 0.13 meV per atom in nine of ten, but about one magnetic run in fifty ended in another state."}}, "run_times": {"relaxation_and_ground_state": ["The learned potential PET-OMat, first guess at the structure, which DFT may not use (17 atoms): 6 s on 4 vCPUs (Intel Xeon).", "r²SCAN+rVV10 single point, 24 runs: from 12 s (17 atoms, 3×3×3 k-mesh, light settings) to 2.5 min (17 atoms, 96 k-points, spin-polarised) on 16 vCPUs, summing to 23 min.", "r²SCAN+rVV10 relaxation, 4 runs (spin-polarised): from 98 s (17 atoms, 80 k-points, 2 steps) to 4.5 min (17 atoms, 36 k-points, 8 steps) on 16 vCPUs (Intel Xeon), summing to 11 min.", "r²SCAN+rVV10 single point with band energies, 5 runs (34 atoms, spin-polarised): from 57 s (12 k-points, bands at 13 k-points) to 8.1 min (48 k-points, bands at 68 k-points) on 16 vCPUs (Intel Xeon), summing to 24 min.", "r²SCAN+rVV10+SOC single point with band energies (34 atoms, 12 k-points, bands at 13 k-points): 13 min on 16 vCPUs (Intel Xeon).", "Together these used 19 vCPU-hours."]}}